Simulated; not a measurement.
{"formula": "K2Ni2(SO4)3", "space_group": "P2_13", "property": "band gap", "method": {"name": "HSE06, without phonons or spin–orbit coupling", "program": "dft", "known_error": "In our tests on 44 magnetic insulators of 3d metals, HSE06 missed the measured gap, mostly an edge of absorption, by 0.7 eV on average, and was usually too wide."}, "notes": ["Excitations within a partly filled d shell can absorb light far below this gap.", "The remaining notes are on the crystal's structure and ground state.", "r²SCAN+U can choose the wrong magnetic order, or give one to a crystal that really has none."], "caution": "The crystal's structure or ground state is in some doubt; see the notes after the results.", "structure": {"cell": {"a": 9.853}, "sites": [["K", "4a", 0.0499, 0.0499, 0.0499], ["K", "4a", 0.8151, 0.8151, 0.8151], ["Ni", "4a", 0.3358, 0.3358, 0.3358], ["Ni", "4a", 0.5938, 0.5938, 0.5938], ["S", "12b", 0.0207, 0.2175, 0.3774], ["O", "12b", 0.0049, 0.5547, 0.7562], ["O", "12b", -0.0003, 0.0757, 0.3308], ["O", "12b", 0.0357, 0.8101, 0.2256], ["O", "12b", 0.096, 0.8349, 0.7422]], "relaxed_in": "r²SCAN+U (U = 2.4 eV on Ni)", "starting_structure": "a measured one from the Crystallography Open Database"}, "values": {"band_gap_eV": 5.54, "gap_type": "direct", "valence_top_at": "M", "conduction_bottom_at": "M", "least_direct_gap_eV": 5.54, "sizes_of_the_largest_moments_within_atomic_spheres_μB": {"Ni": 1.76}}, "measured": ["Measured: ordered moment 2.44 μB (cubic langbeinite, single crystal, for Ni, 0.7 K, pulsed-field magnetization up to 60 T)."], "ground_state": {"method": "r²SCAN+U", "program": "dft", "energy_above_hull_meV_per_atom": 0, "band_gap_eV": 4.25, "magnetic_order": "antiferromagnetic", "kind_of_order_is_decided_in_this_method": false}, "notes_on_the_results": {"notes": ["The remaining notes are on the crystal's structure and ground state.", "The magnetic order is undecided, since the lowest states are too close to rank with confidence."]}, "run_times": {"this_property": ["HSE06 single point with band energies (76 atoms, 4 k-points, bands at 4 k-points, spin-polarised): 2.5 min on 32 vCPUs (Intel Xeon)."]}}